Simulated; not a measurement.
{"series": "The residual resistivity of silicides with Ru on sites of the other element, about 3 for each 100 of all the crystal's sites", "what_changes": "the host", "about": "These values are gathered from the members' own records, and the series may have further members that aren't given here. A pair of members is compared in the methods that have both. The methods disagree on it if two put it in opposite orders, each by more than any stated margin, and it's otherwise too close to tell if one is within that margin. Signs are counted likewise. A percentage is null where the mean size is within the margin. Agreement between methods doesn't show that they're right.", "quantities": [{"quantity": "the residual resistivity, in µΩ·cm", "methods_and_checks": ["The Kubo–Greenwood formula on plane-wave DFT in VASP, with our own extrapolation from an added scattering rate η to none, in three random supercells of about 200 sites, with their atoms at rest after relaxations by a learned potential and then PBEsol. The cells' scatter leaves a value unsure by several per cent or more, in all the methods alike, so close members' order is unsure. We didn't calculate whether a crystal would hold so much disorder. We compared about 680 of our results with about 3 defects for each 100 sites, in PBEsol, with the dilute limit by another method and program, which they needn't match exactly. In hosts with ample carriers, about 530 defects with no spin gave a median of 0.99 times that limit, with four fifths between 0.78 and 1.22 times, and all between 0.3 and 2.5. Another 70 weak scatterers, whose limit is under 5 µΩ·cm, gave 0.8 to 2.3 times, and 34 that were run with spin 0.2 to 1.9. In semimetals and other hosts with few carriers, 46 gave 0.1 to 3.3 times. That leaves out the cases that we call unresolved and ten whose guests lay in another place, and no larger amount was compared. The functionals share these errors, so their spread is no bound on them. This method narrowly passed its lab check on crystals. r²SCAN (or PBEsol, for three with moments) was off by a factor of 1.32 on average, where our limit for passing is 1.35, against the measured residual resistivities of 21 crystals with 2 to 26% of vacancies or solutes. It gave 0.6 to 1.3 times the measured value, but 3.5 times for one nitride whose perfect crystal is unstable. It put in the right order all ten pairs that differ only in amount, and whose measured values differ by over 20%. None had interstitials or exchanged atoms, and none was of NiAl, TiN, Ru, Mo, Rh or Ir."], "members": [{"member": "NiSi (MnP type), with 3.1 for each 100 of all its sites, which is 6% of its Ni sites", "r²SCAN": 30.7, "PBEsol": 30.6, "LDA": 30.5}, {"member": "TiSi2 (C54), with 2.9 for each 100 of all its sites, which is 9% of its Ti sites", "r²SCAN": 94.7, "PBEsol": 93.9, "LDA": 93.5}], "agreement": {"margin": 2.0, "all methods": {"on_each_member's_sign": {"agree": 2, "disagree": 0}, "on_each_pair's_order": {"agree": 1, "disagree": 0}}, "PBEsol against r²SCAN": {"on_each_member's_sign": {"agree": 2, "disagree": 0}, "on_each_pair's_order": {"agree": 1, "disagree": 0}, "mean_difference": -0.45, "mean_absolute_difference_as_percent_of_the_mean_size": 0.7, "mean_absolute_difference_in_changes_between_members_as_percent_of_their_mean_size": 1.1}, "LDA against r²SCAN": {"on_each_member's_sign": {"agree": 2, "disagree": 0}, "on_each_pair's_order": {"agree": 1, "disagree": 0}, "mean_difference": -0.7, "mean_absolute_difference_as_percent_of_the_mean_size": 1.1, "mean_absolute_difference_in_changes_between_members_as_percent_of_their_mean_size": 1.6}}}]}